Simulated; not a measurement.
{"formula": "MgRhTeO6", "space_group": "P-31c", "property": "orbital make-up of the electronic states", "method": {"name": "r²SCAN, with Löwdin's projections of the states", "program": "our DFT code", "known_error": "In our tests on 61 crystals, our DFT code and VASP agreed within 0.05 eV on a centre and 1 point on a share nine times in ten, but another choice of orbitals often changes a share by 10 to 60% of itself, and typically moves a centre by 0.1 eV, or by 0.3 for an early metal's d and 0.7 for a metal's p."}, "notes": ["Our DFT code projects the states on free atoms' orbitals, made orthogonal by Löwdin's method, and our own script averages over energy, so counts and shares are approximate.", "A shell's centre is the mean energy of the middle 80% of its filled states, over all its element's atoms, and its marks are the means around their 10% and 90% points. Its count includes its share of the bonds, so a formally empty shell has one too.", "What a shell has below the lowest energy that is counted, as in the 2s bands of N, O and F, is left out, so its count can be short.", "Energies are from the Fermi level, and states are counted down to −12 eV, or −17 for Te 5s. A shell may have gaps between its marks, so its centre is a mean and needn't be a level. Weight in a distant band can pull a mark far out, and the centre too.", "Densities of states are of both spins, and are converged to about 5%, except beside narrow peaks and in dips. Those at the Fermi level are averaged over about 0.1 eV, so beside a steep edge they take in its tail.", "The rest of the states lies in shells that aren't named, such as most elements' outer s, or in no orbital, as between the atoms. Most metals' empty p shells aren't projected on, so their neighbours' counts and shares take in part of that weight.", "These states are calculated without spin–orbit coupling, which would split Te 5p.", "The remaining notes are on the crystal's structure and ground state.", "Without a U, r²SCAN can turn an insulating oxide or halide with moments into a metal.", "The magnetic orders were compared without spin–orbit coupling, which is strong on Rh, and can change which is lowest.", "r²SCAN can give a metal moments that are too large, or that the real one lacks, and can choose the wrong order."], "values": {"filled_shells": {"Rh 4d": {"electrons_per_atom": 7.0, "centre_eV": -3.11, "lower_mark_eV": -6.6, "upper_mark_eV": -0.3}, "Te 5s": {"electrons_per_atom": 0.8, "centre_eV": -10.2, "lower_mark_eV": -10.6, "upper_mark_eV": -5.4}, "Te 5p": {"electrons_per_atom": 1.2, "centre_eV": -6.42, "lower_mark_eV": -7.2, "upper_mark_eV": -3.5}, "O 2p": {"electrons_per_atom": 5.0, "centre_eV": -3.66, "lower_mark_eV": -6.7, "upper_mark_eV": -1.3}}, "states_at_the_fermi_level_per_eV_per_atom": 0.34, "mean_states_per_eV_per_atom_in_ranges_from_the_fermi_level": {"−1.5 to 0 eV": 0.44, "−0.3 to 0 eV": 0.47, "0 to 0.3 eV": 0.22, "0 to 1.5 eV": 0.075}, "shares_at_the_fermi_level_percent": {"Rh 4d": 50, "O 2p": 47, "Te 5p": 1, "the rest": 2}, "states_at_the_fermi_level_per_eV_per_atom_of_its_element": {"Rh 4d": 1.52, "Te 5s": 0.015, "Te 5p": 0.023, "O 2p": 0.24}}, "structure": {"cell": {"a": 5.1, "c": 8.914}, "sites": [["Mg", "2b", 0, 0, 0], ["Rh", "2c", "1/3", "2/3", 0.25], ["Te", "2d", "2/3", "1/3", 0.25], ["O", "12i", 0.0068, 0.3519, 0.6329]], "relaxed_in": "r²SCAN", "starting_structure": "a calculated one from the Alexandria database"}, "ground_state": {"method": "r²SCAN", "program": "our DFT code", "energy_above_hull_meV_per_atom": 57, "magnetic_order": "ferromagnetic"}, "notes_on_the_results": {"notes": ["Within 1.5 eV of the Fermi level the density of states, per eV and atom and averaged over about 0.1 eV, is highest (0.80) at −0.50 eV. It stays above half of that from −0.72 to −0.03 eV. Within 1.5 eV of the Fermi level it is lowest (0.000) at the upper end of that range."]}, "run_times": {"this_property": ["Our DFT code, r²SCAN single point with density of states (18 atoms, 256 k-points, 1,800-point k-mesh for the density of states, spin-polarised): 1.8 min on 16 vCPUs (AMD EPYC)."]}}